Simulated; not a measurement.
{"material": "amorphous SiO₂/largely crystalline HfO₂ with an oxide layer of 50% Lu and 50% Sr", "family": "dipole layers between amorphous silica and largely crystalline hafnia", "design": {"dopant": "Sr", "codopant": "Lu", "share": 50}, "added_cations_1e14_per_cm2": {"Lu": 3.63, "Sr": 3.63}, "method": "Learned potentials made this structure. NEP89 quenched the two films, and PET-MAD relaxed them, and then, with every mass set to 25 u, melted the middle of the stack at 5000 K, held it at 3200 K for 4.5 ps, cooled it to 1400 K in 9 ps and then to 100 K, and relaxed it. r²SCAN at 500 eV (PAW, Γ point, dipole correction) then relaxed it for up to 12 steps, towards 0.12 eV/Å. Atoms tagged 0 stayed where the potentials put them, and those tagged 2 moved as one body. The undoped stacks' and crystalline oxides' values were calculated beforehand in the DFT code, with the same PAW files. A threshold shift is the vacuum step of a blank, which is the same stack with a layer of HfO₂, less this stack's.", "check_against_measurements": "This method missed its check: for six elements, differences between mean shifts were 0.32 V off, where 0.25 was allowed and predicting no change gives 0.44. That supports a large change's direction, and not its size. The other quantities are unchecked. No measured shift was compared for Lu. Measured with Sr alone, in other stacks: the most negative of five caps of unknown dose (Kirsch et al., Applied Physics Letters, 2008), whose shifts were 0.25 to 0.6 V in size (Sivasubramani et al., VLSI Symposium 2007).", "limits": "There is no silicon channel, gate metal or fixed charge, and the layer was put at the interface by hand. The potentials have no explicit long-range electrostatics. PET-MAD's energies favour large dipoles more than r²SCAN's do, so it probably exaggerates differences between layers. The slab's free faces can set its gap. The melt's height is fixed by an assumed volume for each oxide, which the added thickness mostly repeats.", "note": "This is one small glass. Its step scatters from glass to glass by 0.6 to 1.2 V, depending on the layer, so only the mean of many is a prediction. A state's shares are as the DFT code divides it among the atoms, and another division would give other shares.", "zero_of_the_shifts": "The blank only adds HfO₂ to HfO₂, which should shift nothing, yet its vacuum step lies 0.26 ± 0.05 V from that of the stack with no layer, for an unknown cause. So the zero of these shifts is unsure by about that much, and those from the blank were mostly more negative than the measured ones.", "threshold_shift_of_all_cells_V": {"mean": -0.801, "standard_error": 0.08, "cells": 128, "mean_from_the_stack_with_no_layer": -0.537}, "r2SCAN": {"vacuum_step_hafnia_less_silica_eV": -1.953, "slab_gap_eV": 3.817, "highest_filled_state_shares": {"O": 0.93, "Si": 0.07, "Hf": 0.0, "Lu": 0.0, "Sr": 0.0}, "lowest_empty_state_shares": {"O": 0.4, "Si": 0.0, "Hf": 0.6, "Lu": 0.0, "Sr": 0.0}, "threshold_shift_V": 0.564, "largest_force_left_eV_per_angstrom": 0.103, "dopants": {"Lu": {"effective_coordination_number": 4.94, "oxygen_bond_angstrom": 2.174, "share_of_its_oxygens_on_Si": 0.4, "share_of_its_oxygens_on_Hf": 0.6}, "Sr": {"effective_coordination_number": 5.5, "oxygen_bond_angstrom": 2.582, "share_of_its_oxygens_on_Si": 0.52, "share_of_its_oxygens_on_Hf": 0.52}}, "Si_O_Si_bridges": 42, "oxygens_on_one_Si": 11, "O_O_bonds": 0}, "structure_from_the_learned_potentials": {"cell_angstrom": [10.5, 10.5, 29.0], "elements": "O O O Si O O Si Si O O O O O O Si O O Si Si O O O Si O O Si Si Si Si O O O Si Si O O O O O O O O O Si O Si O O O O O O Si Si Si O Si O Si O Si O O Si O Si Si O O O O O O O Hf O O O Hf O O O Hf O O O O Hf Hf Hf O Hf Hf Hf O Hf Hf O Hf O Hf Hf O O O Hf Hf O O O O O Hf O O O Hf O O O Hf Hf O Hf O Hf Hf O O O O O O O O O Hf O O O O O O O Lu Sr Sr O O Lu Lu O O O O O Lu O O Sr Sr O", "tags": "001010111011001110000110000011110101011110001100110011000111111100001100212122211211121222112121112111212212211112122212222121111112221122221212111111111111111111", "positions_angstrom": [[1.993, 1.491, 8.809], [4.124, 2.274, 7.412], [9.736, 8.243, 12.274], [9.264, 4.665, 5.888], [8.89, 9.409, 10.238], [5.684, 2.677, 5.381], [4.5, 9.739, 9.48], [4.744, 3.968, 10.586], [7.949, 1.277, 9.934], [8.797, 4.752, 7.443], [5.644, 6.985, 12.329], [0.665, 5.61, 9.407], [2.145, 7.383, 7.872], [10.11, 0.345, 8.565], [6.976, 6.448, 8.517], [0.66, 10.356, 11.379], [3.44, 3.42, 9.755], [0.971, 0.713, 7.802], [4.201, 2.12, 5.807], [4.209, 0.537, 5.444], [8.827, 8.846, 5.898], [4.332, 3.85, 12.132], [8.626, 0.052, 9.117], [0.707, 1.694, 6.519], [6.186, 9.282, 5.877], [2.077, 8.446, 6.64], [9.853, 7.606, 6.208], [4.667, 9.713, 6.265], [2.311, 10.392, 11.614], [4.85, 9.425, 13.931], [5.983, 2.933, 10.296], [4.81, 5.557, 10.253], [0.854, 7.152, 8.837], [1.858, 6.107, 14.291], [7.365, 2.613, 7.512], [7.057, 7.222, 7.225], [4.688, 10.034, 7.854], [2.583, 9.13, 12.608], [3.182, 7.13, 14.187], [0.775, 8.144, 10.089], [2.654, 1.291, 12.302], [10.065, 7.369, 7.834], [2.804, 2.816, 5.234], [7.881, 3.848, 8.429], [3.081, 10.103, 10.196], [6.508, 1.42, 10.711], [1.689, 9.894, 7.244], [1.978, 3.761, 7.51], [9.404, 5.774, 11.3], [6.966, 7.017, 10.014], [3.549, 8.567, 5.964], [7.71, 10.076, 7.901], [3.377, 8.781, 13.986], [10.192, 4.682, 10.373], [2.926, 2.761, 8.379], [8.186, 3.61, 5.215], [1.425, 3.113, 6.125], [4.737, 8.195, 9.958], [9.809, 6.63, 12.609], [8.687, 6.419, 13.723], [5.479, 6.97, 10.756], [0.946, 6.393, 15.592], [6.649, 4.869, 8.645], [10.285, 9.057, 10.981], [9.304, 6.249, 5.471], [7.235, 2.443, 5.889], [7.643, 9.903, 6.29], [7.726, 0.898, 5.599], [8.942, 3.805, 9.69], [0.524, 3.69, 11.335], [0.268, 4.088, 5.555], [0.856, 7.983, 5.656], [8.314, 4.859, 23.732], [9.254, 8.386, 20.097], [1.77, 3.107, 23.356], [4.286, 10.23, 17.938], [8.312, 1.36, 23.728], [0.298, 10.108, 21.971], [9.685, 8.357, 22.258], [1.364, 2.245, 19.167], [4.039, 1.578, 15.388], [0.296, 3.109, 21.969], [5.398, 8.282, 18.046], [9.352, 10.331, 17.828], [9.433, 6.458, 17.849], [3.021, 10.114, 21.773], [4.34, 8.463, 20.042], [1.771, 10.108, 23.359], [1.771, 6.606, 23.352], [7.021, 6.607, 23.36], [6.347, 4.96, 16.288], [2.862, 3.329, 19.661], [4.437, 8.359, 22.255], [2.953, 9.964, 19.608], [3.065, 8.36, 23.725], [8.371, 10.203, 19.679], [8.468, 6.605, 19.486], [6.963, 9.468, 18.521], [7.018, 3.107, 23.357], [1.706, 10.422, 18.062], [8.294, 2.972, 19.629], [7.418, 3.28, 16.292], [0.622, 1.358, 23.785], [9.088, 4.792, 20.121], [3.065, 4.857, 23.723], [9.684, 1.358, 22.257], [0.155, 1.457, 17.857], [5.874, 8.361, 23.785], [5.547, 3.106, 21.967], [8.97, 8.282, 15.85], [9.547, 1.349, 20.1], [0.847, 6.299, 13.001], [2.743, 0.531, 16.288], [3.023, 6.609, 21.769], [6.172, 8.497, 16.265], [5.549, 6.609, 21.97], [4.432, 1.357, 22.257], [0.624, 4.86, 23.782], [9.012, 3.924, 15.341], [8.272, 10.108, 21.774], [7.02, 10.108, 23.357], [9.683, 4.858, 22.258], [8.315, 8.358, 23.73], [5.488, 1.524, 18.446], [0.624, 8.355, 23.783], [2.89, 6.612, 19.666], [7.803, 9.712, 16.426], [6.694, 3.431, 18.498], [1.842, 5.02, 19.313], [1.79, 8.256, 19.507], [4.307, 4.944, 20.152], [8.271, 6.608, 21.774], [0.299, 6.607, 21.963], [5.873, 4.858, 23.782], [6.975, 1.286, 19.806], [6.614, 1.289, 16.786], [4.436, 4.857, 22.253], [5.871, 1.357, 23.783], [3.018, 3.103, 21.77], [3.064, 1.359, 23.733], [3.976, 6.77, 17.933], [8.269, 3.111, 21.773], [9.091, 2.745, 17.792], [5.551, 10.109, 21.964], [5.313, 5.02, 18.139], [7.244, 8.492, 13.381], [5.096, 5.134, 14.071], [4.045, 1.302, 20.094], [1.039, 1.534, 16.106], [9.332, 6.027, 15.748], [5.736, 0.986, 14.299], [6.72, 1.266, 12.284], [4.141, 3.048, 18.105], [6.647, 2.924, 14.487], [7.718, 0.098, 14.648], [6.58, 6.709, 18.833], [2.308, 3.317, 12.409], [2.502, 4.633, 14.101], [5.581, 0.229, 10.158], [0.561, 8.29, 17.274], [8.695, 2.4, 13.339], [2.512, 9.366, 15.279]]}, "structure_after_r2SCAN": {"cell_angstrom": [10.5, 10.5, 29.0], "elements": "O O O Si O O Si Si O O O O O O Si O O Si Si O O O Si O O Si Si Si Si O O O Si Si O O O O O O O O O Si O Si O O O O O O Si Si Si O Si O Si O Si O O Si O Si Si O O O O O O O Hf O O O Hf O O O Hf O O O O Hf Hf Hf O Hf Hf Hf O Hf Hf O Hf O Hf Hf O O O Hf Hf O O O O O Hf O O O Hf O O O Hf Hf O Hf O Hf Hf O O O O O O O O O Hf O O O O O O O Lu Sr Sr O O Lu Lu O O O O O Lu O O Sr Sr O", "tags": "001010111011001110000110000011110101011110001100110011000111111100001100212122211211121222112121112111212212211112122212222121111112221122221212111111111111111111", "positions_angstrom": [[1.993, 1.491, 8.809], [4.124, 2.274, 7.412], [9.794, 8.325, 12.272], [9.264, 4.665, 5.888], [8.868, 9.463, 10.26], [5.684, 2.677, 5.381], [4.52, 9.787, 9.478], [4.743, 4.034, 10.549], [7.953, 1.342, 9.864], [8.797, 4.752, 7.443], [5.801, 7.028, 12.279], [0.678, 5.612, 9.413], [2.145, 7.383, 7.872], [10.11, 0.345, 8.565], [6.954, 6.44, 8.401], [0.668, 10.424, 11.295], [3.437, 3.471, 9.733], [0.971, 0.713, 7.802], [4.201, 2.12, 5.807], [4.209, 0.537, 5.444], [8.827, 8.846, 5.898], [4.355, 3.898, 12.1], [8.622, 0.076, 9.106], [0.707, 1.694, 6.519], [6.186, 9.282, 5.877], [2.077, 8.446, 6.64], [9.853, 7.606, 6.208], [4.667, 9.713, 6.265], [2.303, 10.483, 11.561], [4.904, 9.588, 13.82], [5.99, 3.017, 10.219], [4.833, 5.624, 10.239], [0.854, 7.152, 8.837], [1.934, 6.262, 14.234], [7.365, 2.613, 7.512], [7.014, 7.161, 7.08], [4.688, 10.034, 7.854], [2.571, 9.257, 12.594], [3.247, 7.297, 14.133], [0.756, 8.164, 10.069], [2.63, 1.397, 12.226], [10.065, 7.369, 7.834], [2.804, 2.816, 5.234], [7.881, 3.848, 8.429], [3.097, 10.143, 10.174], [6.518, 1.511, 10.637], [1.689, 9.894, 7.244], [1.978, 3.761, 7.51], [9.414, 5.838, 11.3], [7.005, 7.042, 9.884], [3.549, 8.567, 5.964], [7.71, 10.076, 7.901], [3.433, 8.948, 13.933], [10.183, 4.728, 10.381], [2.926, 2.761, 8.379], [8.186, 3.61, 5.215], [1.425, 3.113, 6.125], [4.8, 8.264, 9.98], [9.876, 6.717, 12.582], [8.762, 6.505, 13.703], [5.566, 7.021, 10.713], [0.996, 6.587, 15.505], [6.637, 4.868, 8.586], [10.294, 9.118, 10.948], [9.304, 6.249, 5.471], [7.235, 2.443, 5.889], [7.643, 9.903, 6.29], [7.726, 0.898, 5.599], [8.919, 3.853, 9.718], [0.459, 3.73, 11.39], [0.268, 4.088, 5.555], [0.856, 7.983, 5.656], [8.454, 5.175, 23.617], [9.404, 8.698, 20.0], [1.91, 3.422, 23.241], [4.406, 10.533, 17.836], [8.452, 1.676, 23.613], [0.438, 10.424, 21.856], [9.825, 8.673, 22.142], [1.542, 2.545, 19.032], [4.156, 1.804, 15.25], [0.436, 3.425, 21.854], [5.536, 8.578, 17.963], [9.489, 10.621, 17.694], [9.601, 6.77, 17.797], [3.161, 10.43, 21.658], [4.482, 8.77, 19.937], [1.91, 10.423, 23.244], [1.911, 6.922, 23.237], [7.161, 6.923, 23.245], [6.642, 5.256, 16.174], [3.025, 3.638, 19.536], [4.576, 8.675, 22.14], [3.084, 10.264, 19.5], [3.205, 8.675, 23.61], [8.537, 10.506, 19.558], [8.607, 6.918, 19.404], [7.103, 9.744, 18.452], [7.157, 3.423, 23.242], [1.814, 10.698, 17.983], [8.456, 3.276, 19.505], [7.576, 3.484, 16.156], [0.762, 1.674, 23.67], [9.23, 5.099, 20.01], [3.205, 5.173, 23.608], [9.824, 1.673, 22.142], [0.321, 1.742, 17.736], [6.013, 8.677, 23.67], [5.686, 3.422, 21.852], [9.04, 8.484, 15.748], [9.714, 1.656, 19.98], [0.928, 6.371, 12.921], [2.911, 0.756, 16.208], [3.163, 6.925, 21.654], [6.267, 8.797, 16.174], [5.689, 6.925, 21.855], [4.572, 1.673, 22.142], [0.764, 5.176, 23.667], [9.16, 4.088, 15.191], [8.412, 10.424, 21.659], [7.16, 10.424, 23.242], [9.822, 5.174, 22.142], [8.455, 8.673, 23.615], [5.647, 1.831, 18.364], [0.764, 8.671, 23.668], [3.051, 6.903, 19.547], [7.933, 9.964, 16.334], [6.846, 3.705, 18.383], [1.991, 5.32, 19.221], [1.955, 8.543, 19.386], [4.477, 5.253, 20.026], [8.411, 6.924, 21.659], [0.439, 6.923, 21.848], [6.012, 5.173, 23.667], [7.147, 1.589, 19.702], [6.76, 1.529, 16.704], [4.576, 5.173, 22.138], [6.01, 1.673, 23.668], [3.158, 3.419, 21.655], [3.203, 1.675, 23.618], [4.138, 7.053, 17.808], [8.408, 3.427, 21.658], [9.246, 3.026, 17.674], [5.691, 10.424, 21.849], [5.494, 5.319, 17.991], [7.309, 8.564, 13.442], [5.181, 5.238, 13.995], [4.208, 1.616, 19.984], [1.224, 1.792, 16.009], [9.38, 6.211, 15.733], [5.856, 1.168, 14.177], [6.773, 1.456, 12.204], [4.307, 3.363, 17.977], [6.724, 3.152, 14.381], [7.79, 0.271, 14.548], [6.73, 7.0, 18.723], [2.315, 3.424, 12.438], [2.604, 4.795, 14.105], [5.575, 0.317, 10.143], [0.704, 8.56, 17.108], [8.723, 2.879, 13.021], [2.628, 9.56, 15.253]]}, "run_times": ["melt and quench of 2 cells with the learned potential PET-MAD, 64 runs (162 atoms): 1,963 to 6,374 s each on 4 vCPUs (AMD EPYC, Intel Xeon).", "r²SCAN relaxation, 128 runs (162 atoms): 132 to 959 s each on 16 vCPUs (AMD EPYC, Intel Xeon).", "HSE06 single point, 4 runs (162 atoms): 443 to 1,154 s each on 16 vCPUs (AMD EPYC, Intel Xeon)."]}